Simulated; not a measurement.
{"material": "amorphous Si₇₂B₁₁Al₁₀La₇ oxynitride with 38% N", "nominal_atomic_percent": {"Al": 3.9, "B": 4.29, "La": 2.73, "N": 23.17, "O": 37.81, "Si": 28.09}, "how_its_cells_were_made": "The learned potential PET-MAD-S 1.6 cooled 6 melts of about 100 atoms (starting temperature 3900 to 4300 K) at 110 to 120 K/ps, with its pressure corrected to DFT's, to 45% of their starting temperature, and then to 300 K in a few ps. VASP, in r²SCAN+rVV10 without spin, then relaxed each glass's atoms and volume at 0 K. Springs kept the hot anions from pairing. So fast a quench leaves more disorder than a real glass has, and the composition may really crystallise or unmix.", "cell": "Number 1 of 6. One cell's values scatter about the glass's.", "atoms_in_the_cell": {"Al": 4, "B": 4, "La": 3, "N": 23, "O": 38, "Si": 28}, "structure": {"method": "A learned potential's quench, last relaxed in r²SCAN+rVV10 by our DFT code.", "cubic_cell_side_angstrom": 10.701, "positions_angstrom": {"Al": [[1.66, 9.35, 4.89], [8.07, 7.69, 10.7], [3.5, 7.37, 3.37], [9.7, 10.06, 0.44]], "B": [[3.99, 0.94, 6.23], [7.46, 5.29, 1.45], [9.3, 2.69, 2.98], [3.66, 4.69, 7.0]], "La": [[8.27, 4.59, 6.27], [9.53, 10.57, 3.54], [1.58, 2.54, 1.04]], "N": [[10.27, 4.94, 7.83], [4.3, 5.9, 7.42], [2.13, 9.83, 8.91], [3.91, 1.67, 4.98], [6.62, 6.24, 5.47], [2.55, 4.0, 7.69], [1.92, 4.97, 0.7], [6.79, 10.67, 7.53], [2.26, 8.47, 6.44], [2.43, 6.97, 8.99], [1.61, 7.5, 1.09], [4.38, 4.37, 5.73], [7.85, 5.12, 2.86], [2.44, 8.86, 3.33], [4.74, 0.1, 9.5], [0.26, 2.75, 6.32], [9.73, 3.76, 3.97], [4.79, 8.37, 7.88], [7.88, 2.34, 2.68], [6.45, 8.41, 0.51], [8.51, 2.26, 7.7], [9.1, 6.6, 4.65], [4.32, 10.3, 6.43]], "O": [[10.61, 9.0, 5.02], [4.5, 7.14, 1.97], [7.12, 4.46, 8.13], [2.59, 10.2, 0.81], [8.84, 0.93, 5.75], [6.66, 2.27, 9.54], [1.51, 0.42, 4.6], [2.92, 1.48, 2.4], [10.65, 5.8, 2.5], [4.31, 7.44, 5.13], [3.95, 8.45, 10.43], [6.71, 7.73, 3.06], [4.05, 2.65, 9.85], [6.45, 2.36, 5.85], [8.91, 3.97, 9.93], [1.01, 4.92, 5.57], [8.45, 0.56, 0.76], [8.06, 8.79, 4.77], [10.28, 1.89, 2.51], [0.02, 0.4, 7.63], [1.77, 1.84, 9.07], [8.71, 8.75, 1.56], [8.83, 8.15, 6.97], [5.56, 3.46, 3.62], [3.94, 1.74, 7.39], [8.61, 6.7, 9.03], [5.04, 6.37, 10.03], [5.8, 1.44, 1.01], [0.26, 9.82, 1.81], [0.23, 8.13, 8.19], [9.05, 8.96, 9.77], [8.06, 6.11, 0.64], [2.46, 5.97, 3.35], [6.48, 4.31, 1.2], [6.96, 10.4, 2.62], [1.7, 2.96, 3.89], [10.69, 6.18, 10.16], [0.09, 0.45, 10.27]], "Si": [[7.4, 1.24, 6.74], [5.02, 7.52, 0.52], [9.4, 8.04, 8.45], [3.37, 9.9, 10.12], [5.05, 2.95, 5.07], [1.81, 8.32, 8.08], [7.24, 1.04, 1.66], [5.31, 10.09, 7.95], [1.76, 9.08, 1.78], [5.04, 6.0, 5.87], [5.32, 1.6, 10.14], [9.88, 1.6, 6.91], [7.78, 3.25, 8.94], [4.19, 6.95, 8.75], [6.84, 3.71, 2.7], [1.61, 6.39, 10.43], [9.63, 5.33, 9.3], [7.11, 8.87, 1.98], [3.94, 8.63, 6.38], [0.54, 3.55, 4.82], [7.41, 7.23, 4.41], [3.11, 2.58, 8.48], [0.89, 4.25, 7.1], [9.38, 8.09, 5.46], [0.98, 0.38, 8.95], [2.55, 1.52, 3.95], [1.54, 6.0, 2.04], [9.44, 5.41, 3.43]]}}, "density": {"method": "The volume that VASP's r²SCAN+rVV10 gave after the learned potential's quench.", "known_error": "It was 4% from the measured density (root mean square) in 45 oxide glasses and dense films.", "g_per_cm3": 3.1}, "thermal_conductivity": {"method": "Calculated by the harmonic theory of Allen and Feldman, in r²SCAN+rVV10 without spin, by our plane-wave PAW DFT code. That relaxed the cell's atoms again at its volume, to 0.003 eV/Å, and found its force constants by perturbation theory, at 500 eV and Γ. They were interpolated to 4×4×4 wavevectors, with the long-ranged forces of the Born charges. A mode's diffusivity sums its couplings to the others by the heat flux, and we gave that sum's delta function a Gaussian's standard deviation of 1.6 meV, which is four spacings of the lower half of the modes. The modes have Bose–Einstein statistics, and the structure is frozen at every temperature. Anharmonicity, the long free paths of sound waves, any electrons' heat and a film's interfaces are left out.", "known_error": "It usually reads low, and it failed its check on films. For about 55 bulk oxide glasses at room temperature, it gave a median 0.8 of the measured value, and 0.65 to 1.1 for eight in ten. About a quarter of those were measured as diffusivities, which we multiplied by our own heat capacities. For 19 oxide and nitride films the median was 0.8 too, but that range was 0.5 to 1.6, and it predicted the changes between one laboratory's films no better than assuming none. In–Zn and In–Ga–Zn oxides read 0.45 to 0.75, and no oxide of Hf or Zr could be checked. Other temperatures are nearly unchecked, and the cold values can be much lower still, as Si₃N₄'s was at 100 K.", "at_300_k_w_per_m_k": 0.958, "along_x_y_and_z_at_300_k_w_per_m_k": [1.02, 0.914, 0.943], "by_temperature_w_per_m_k": {"100 K": 0.411, "150 K": 0.613, "200 K": 0.762, "250 K": 0.874, "300 K": 0.958, "400 K": 1.07, "500 K": 1.14, "600 K": 1.19}}, "dielectric_response": {"method": "Perturbation theory in r²SCAN+rVV10 by our DFT code, on a shifted 2×2×2 mesh, with the ions' part from the harmonic modes at Γ. One soft mode can dominate that part in a cell.", "known_error": "These weren't themselves checked against measurements. In 356 oxide cells both constants were a median 2% above those of a method in VASP, whose static constant erred by about 25% against measured oxides. That one was 1.6 to 1.8 times too high for five of nine films with much La or Zr, and only 0.4 to 0.6 of the four highest measured constants, those of Nb₂O₅, SrTa₂O₆, LaLuO₃ and a bismuth borate.", "electronic_dielectric_constant": 3.13, "static_dielectric_constant": 7.68, "mean_born_charges_e": {"Al": 2.85, "B": 1.98, "La": 3.88, "N": -2.19, "O": -1.86, "Si": 3.21}}, "run_times": ["r²SCAN+rVV10 relaxation, perturbation theory with a field and Allen–Feldman sums in our DFT code (100 atoms): 505 s on 16 vCPUs (AMD EPYC)."]}